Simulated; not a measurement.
{"formula": "Sc6GaAl", "space_group": "P4/mmm", "property": "magnetic moments under pressure", "method": {"name": "r²SCAN, from cells of slightly less and more volume with the shape and atoms relaxed, at 0 K", "program": "dft", "known_error": "In our tests of r²SCAN on three strongly magnetic metals, the net moment's fall with pressure was within 12% of the measured one in two of them, but three times too small in YFe₂, and in 29 crystals whose d ln m/d ln V was 1 or more, another meta-GGA found no magnetic order in half, and typically differed by a factor of two in the rest."}, "notes": ["The remaining notes are on the crystal's structure and ground state.", "r²SCAN can give a metal moments that are too large, or that the real one lacks, and can choose the wrong order."], "values": {"log_moment_slope_with_log_volume": 0.61, "hydrostatic_bulk_modulus_GPa": 65.6}, "structure": {"cell": {"a": 4.415, "c": 8.833}, "sites": [["Sc", "1a", 0, 0, 0], ["Sc", "1b", 0, 0, 0.5], ["Sc", "4i", 0, 0.5, 0.2476], ["Ga", "1c", 0.5, 0.5, 0], ["Al", "1d", 0.5, 0.5, 0.5]], "relaxed_in": "r²SCAN", "starting_structure": "a calculated one from the Alexandria database"}, "ground_state": {"method": "r²SCAN", "program": "dft", "energy_above_hull_meV_per_atom": 45, "magnetic_order": "ferromagnetic"}, "notes_on_the_results": {"notes": ["With 2% less and more volume (steps of 0.02 in ln V), and the shape and atoms relaxed, in the same magnetic order, the pressure changes by +1.35 and −1.27 GPa, which is a bulk modulus of 65.6 GPa. Each 1% of volume changes a by 0.34% and c by 0.33%.", "The integral of the spin density's size, which is 0.50 μB per atom, changes by −1.36% when squeezed and by +1.06% when stretched, so d ln m/d ln V is 0.61. The net moment changes by −0.043 and +0.030 μB per formula unit."]}, "run_times": {"this_property": ["r²SCAN relaxation in a fixed cell, 5 runs (8 atoms, 512 k-points, spin-polarised): from 14 s to 29 s (both of those: 1 step) on 16 vCPUs (Intel Xeon), summing to 1.8 min."]}}